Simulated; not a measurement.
{"formula": "InGaN2", "space_group": "I-42d", "property": "band gap", "method": {"name": "HSE06, without phonons or spin–orbit coupling, but for the values that name the coupling", "program": "dft", "known_error": "In our tests on 150 semiconductors to which it gave 1 to 4 eV, HSE06 missed the measured gap by 0.3 eV on average, and was up to about 1 eV too narrow in ionic ones."}, "structure": {"cell": {"a": 4.77, "c": 9.366}, "sites": [["In", "4a", 0, 0, 0], ["Ga", "4b", 0, 0, 0.5], ["N", "8d", 0.2862, 0.25, 0.125]], "relaxed_in": "r²SCAN", "starting_structure": "a calculated one from the Alexandria database"}, "values": {"band_gap_eV": 1.5, "gap_type": "direct", "valence_top_at": "Γ", "conduction_bottom_at": "Γ", "least_direct_gap_eV": 1.5, "band_gap_with_spin_orbit_eV": 1.51}, "measured": ["Measured on In0.5Ga0.5N (alloy, wurtzite, P63mc): band gap 1.75 eV (film, 295 K, optical absorption)."], "ground_state": {"method": "r²SCAN", "program": "dft", "energy_above_hull_meV_per_atom": 33, "band_gap_eV": 0.77, "magnetic_order": "none"}, "notes_on_the_results": {"notes": ["The gap with spin–orbit coupling is HSE06's, plus the 0.01 eV that the coupling adds to the gap in r²SCAN on this structure."]}, "run_times": {"this_property": ["HSE06 single point (8 atoms, 147 k-points): 5.7 min on 16 vCPUs (AMD EPYC).", "r²SCAN+SOC single point with band energies (8 atoms, 128 k-points, with a search for the band edges): 17 s on 16 vCPUs (AMD EPYC).", "Together these used 95 vCPU-minutes.", "Of these, the runs added for a study of the band edges with spin–orbit coupling used 4.5 vCPU-minutes."]}}